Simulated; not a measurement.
{"formula": "Ba6AuN3", "space_group": "P2_1/m", "property": "Mössbauer parameters", "of": {"nucleus": "197Au"}, "method": {"name": "r²SCAN+rVV10", "program": "dft", "known_error": "Those of linear gold(I) were 11 to 38% too small, and those of square-planar gold(III) up to 1.9 mm/s off, most of all where the measured one is near zero. These runs use the DFT code's usual PAW data, as the ground state did."}, "notes": ["The hyperfine field rests on the calculated magnetic order, leaves out its orbital and dipolar parts, which can be as large, and isn't given as a value. It has hardly been tested at this nucleus, and may be several times off.", "Spin–orbit coupling is left out, which can move the gradients at and beside Au. In our tests it moved some heavy elements' by next to nothing, and Bi's in Bi₂Se₃ by over half.", "The gradients are those of the magnetic state, whose order, uneven filling of the orbitals or slight distortion can give a site a gradient or an asymmetry that the structure's symmetry forbids.", "The line was fitted to shifts from −1.47 to +2.45 mm/s, so one outside that range may be further off."], "caution": "The crystal's structure or ground state is in some doubt; see the notes after the results.", "values": {"sites": {"Au": {"isomer_shift_mm_per_s": null, "quadrupole_splitting_mm_per_s": 1.69, "Vzz_1e21_V_per_m2": 15.8, "asymmetry": 0.21, "Vzz_axis": "at 38° to its shortest bond (to Ba)", "contact_hyperfine_field_T": null}}}, "structure": {"cell": {"a": 11.379, "b": 3.948, "c": 14.644, "beta": 107.24}, "sites": [["Ba", "2e", 0.0128, 0.25, 0.2796], ["Ba", "2e", 0.1449, 0.25, 0.5501], ["Ba", "2e", 0.4717, 0.25, 0.2277], ["Ba", "2e", 0.6327, 0.25, 0.0727], ["Ba", "2e", 0.697, 0.25, 0.6168], ["Ba", "2e", 0.8152, 0.25, 0.8875], ["Au", "2e", 0.1172, 0.25, 0.9128], ["N", "2e", 0.2381, 0.25, 0.2518], ["N", "2e", 0.5381, 0.25, 0.8915], ["N", "2e", 0.9183, 0.25, 0.5805]], "relaxed_in": "r²SCAN+rVV10", "starting_structure": "a calculated one from the Alexandria database"}, "ground_state": {"method": "r²SCAN+rVV10", "program": "dft", "energy_above_hull_meV_per_atom": 39, "magnetic_order": "ferromagnetic", "kind_of_order_is_decided_in_this_method": false}, "notes_on_the_results": {"notes": ["The parameters are for atoms at rest. Velocities are for the γ ray of 77.3 keV. The splitting has the sign of eQVzz, for the ground level's tabulated quadrupole moment Q of +547 mb (Stone, IAEA, INDC(NDS)-0833, 2021).", "At Au the isomer shift comes out as +8.65 mm/s.", "At Au the calculation gives a contact hyperfine field of −27.8 T, counted as positive along the crystal's net spin moment.", "By Löwdin's projections in the DFT code, Au's d orbitals hold 9.75 electrons, and dxy + dx²−y² − (dxz + dyz)/2 − dz² is +0.02, with z along the axis of Vzz. These counts move charge from anions to cations, so they compare only between sites with like neighbours, and to about 0.03 electron. A positive imbalance makes Vzz more positive, but uneven p orbitals, which aren't counted, often outweigh it.", "The isomer shift is against a source in Pt, from the density at the nucleus by a straight line that is fitted to the measured shifts of 12 sites. It misses those by nearly a fifth of their range, so the shift isn't given as a value.", "The remaining notes are on the crystal's structure and ground state.", "The magnetic order is undecided, since no order with opposed spins was tried. DFT often gives a metal weak moments that the real one lacks, so this one's may not be real."]}, "run_times": {"this_property": ["r²SCAN+rVV10 single point with electric field gradients (20 atoms, 320 k-points, spin-polarised): 6.0 min on 16 vCPUs (Intel Xeon).", "r²SCAN+rVV10 single point with electric field gradients on a coarser k-mesh as a check (20 atoms, 160 k-points, spin-polarised): 2.1 min on 16 vCPUs (Intel Xeon).", "r²SCAN+rVV10 single point (20 atoms, 160 k-points, spin-polarised): 2.3 min on 16 vCPUs (AMD EPYC).", "Together these used 2.8 vCPU-hours."]}}